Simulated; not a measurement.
{"material": "rutile TiO₂, as a (111) film strained 25% of the way to the lattice of IrO₂", "wanted": "its permittivity, soft modes and gap, as a capacitor's dielectric", "series": ["rutile TiO₂, as a (hkl) film strained 25% of the way to the lattice of IrO₂: the film's plane changes", "rutile TiO₂, as a (111) film strained 25% of the way to the lattice of an electrode: the electrode changes", "rutile TiO₂, as a (111) film strained towards the lattice of IrO₂: the share of the misfit changes"], "method": "Plane-wave PAW DFT in VASP 6.6.1 (a patched build, r10), at 0 K and without spin, in a neutral periodic cell, Ti₈O₁₆. It has a cutoff of 600 eV, mostly the GW potentials, a correction for Pulay stress, and 16 k-points, moved a quarter of a step off Γ. The learned potential PET-MAD searched for distortions from 33 shaken starts, and PBEsol relaxed its lowest minimum. Each functional relaxed the atoms and the lattice itself, and went on downhill wherever a vibration at Γ was unstable, alone or with a strain, whose stiffness was taken from the learned potential. So only distortions with this cell's period were tried. The film is a bulk cell with no surfaces, which can stretch and shear out of its plane. Its strain is counted from the stress-free cell's lattice in the same functional, made tetragonal at its own volume, and is positive in tension. The electrode gives only its lattice, which is relaxed in that functional without spin. The misfit is between the two crystals' lattices, each averaged to its ideal phase's symmetry. Force constants are by central differences: along all 69 directions in PBEsol, and along the soft and polar ones (15 in r²SCAN+rVV10 and 13 in the LDA) in the others, with PBEsol's between the rest. Optical permittivities and Born charges are by perturbation theory, which VASP doesn't have for meta-GGAs. So each permittivity that is labelled r²SCAN+rVV10 has that functional's structure and forces, but PBEsol's optical part and Born charges on that structure. For fields of 1 MV/cm, the atoms are relaxed at fixed strain under the field's forces on their zero-field Born charges, with the symmetry that the field leaves. Gaps are on a finer mesh through Γ. A hybrid's is for the r²SCAN+rVV10 structure, as PBEsol's gap there plus the hybrid's change from it on a coarse mesh. The dielectric-dependent hybrid is PBE0 with its share of exact exchange set to 1 over PBEsol's mean optical permittivity there.", "definitions": "Permittivities are relative and at fixed strain, for one domain with classical ions at 0 K, and have no part from moving walls, hopping defects or carriers. a, b and c are the conventional axes of the ideal rutile structure, as this cell deforms them. Where it shears them, values along a, b and c are along the three perpendicular directions that lie nearest to them. A mean is a third of the trace. A numerical range is for every force constant being 0.1 eV/Å² stiffer or softer, and a permittivity is given as over a value where a direction that carries a dipole is too flat to resolve. The permittivity between two fields is the change in electric displacement over the change in field, each applied to the relaxed cell. An axis's soft mode is the lowest transverse vibration that gives at least a tenth of the ions' permittivity along it, or else the one that gives most. Where several give about a tenth, a slight change in the forces can change which that is. Even with no strain, a film's plane can split equal vibrations, and so their share. A negative frequency is an imaginary one. A polar distortion is one that allows a polarisation which the ions on their ideal sites wouldn't, and may be only a dopant's off-centring. Shifts are from the nearest ideal sites, less the anions' mean shift. Their polarisation has no part from the electrons, and includes that of the atoms that move around a dopant or vacancy, which isn't ferroelectricity. Space groups hold within 0.012 Å, and coordinations are Hoppe's effective ones. A cell's framework is the bonds of the cations on Ti's sites, up to 1.3 times each one's mean length. The cell counts as its phase while it keeps most of the ideal framework's bonds, gains few others, and keeps roughly its shape, so it may be tilted, distorted, or rebuilt around a dopant.", "known_errors": ["Against measurements, where the first method is judged by marks that were set beforehand. In these checks alone, a cell with any polar distortion counts as having a 1/ε of 0, since none of the measured crystals is ferroelectric.", "1/ε of rutile, anatase, SnO₂ and GeO₂ at room temperature, in r²SCAN+rVV10, PBEsol and the LDA: 7 values are off by a mean 27%, 31% and 21%, or with signs −23%, −31% and −19% (mark 20%). That misses.", "1/ε of rutile, titanates and BaZrO₃ under 50 K, in r²SCAN+rVV10, PBEsol and the LDA: 6 values are off by a mean 32%, 49% and 31%, or with signs −27%, −49% and −2.7% (mark 20%). That misses.", "1/ε between undoped oxides or their axes, in r²SCAN+rVV10, PBEsol and the LDA: 20 changes are off by 23%, 24% and 26% of their mean size (mark 50%); the sign is right in 20, 20 and 20 of 20 (mark 80%). That passes. Scored again afterwards, with each polar cell's own permittivity: 20 changes are off by 24%, 26% and 26% of their mean size; the sign is right in 20, 19 and 20 of 20.", "Anatase's soft mode under strain, with no measurement on strained rutile, in r²SCAN+rVV10, PBEsol and the LDA: 3 changes are off by 113%, 121% and 62% of their mean size (mark 50%); the sign is right in 3, 3 and 3 of 3 (mark 100%). That misses.", "SrTiO₃'s permittivity between ±1 MV/cm at room temperature, from a fit that is probably extrapolated, and which of two directions in rutile a field lowers more, in r²SCAN+rVV10, PBEsol and the LDA: 1 value is off by 39%, 54% and 17%, or with signs 39%, 54% and 17% (mark 30%); the sign is right in 1, 1 and 1 of 1 (mark 100%). That misses.", "Undoped oxides' soft modes at room temperature, in r²SCAN+rVV10, PBEsol and the LDA: 11 values are off by a mean 17%, 27% and 15%, or with signs −14%, −27% and −9% (mark 15%). That misses.", "Lattice constants from rutile to RuO₂, IrO₂ and SnO₂, in r²SCAN+rVV10, PBEsol and the LDA: 6 changes are off by 10%, 17% and 16% of their mean size (mark 20%); the sign is right in 6, 6 and 6 of 6 (mark 100%). That passes.", "Undoped oxides' lattice constants at room temperature, in r²SCAN+rVV10, PBEsol and the LDA: 12 values are off by a mean 0.2%, 0.3% and 1.2%, or with signs −0.2%, −0.3% and −1.2% (mark 0.5%). That passes.", "Undoped oxides' optical permittivity, which for the first method is PBEsol's on its structure, in r²SCAN+rVV10, PBEsol and the LDA: 7 values are off by a mean 15%, 16% and 15%, or with signs 15%, 16% and 15% (mark 10%). That misses.", "Undoped oxides' gaps, mostly optical ones, in HSE06, the dielectric-dependent hybrid, r²SCAN+rVV10, PBEsol and the LDA: 18 values are off by a mean 8%, 6%, 29%, 42% and 40%, or with signs −2.6%, 3.0%, −29%, −42% and −40% (mark 10%); 11 changes are off by 38%, 20%, 38%, 48% and 43% of their mean size (mark 50%); the sign is right in 10, 11, 10, 9 and 10 of 11 (mark 80%). That passes.", "Undoped rutile TiO₂ is much too soft here. Its permittivity in r²SCAN+rVV10 is about 270 along a and 440 along c, against a measured 90 and 167 at room temperature, and 115 and 251 at 4 K (Samara and Peercy). So it probably turns polar too readily with strain or dopants. In PBEsol even the stress-free crystal distorts, by its vibration at (½, ½, ¼), which the real one doesn't.", "A ferroelectric cell's permittivity is that of one frozen domain. So a dopant or strain that makes it more polar can lower it here, and yet raise it at room temperature, by bringing the Curie point nearer. No such permittivity has a check against measurements.", "A finer k-mesh moved a soft mode's force constant by up to 0.1 eV/Å² in rutile, anatase and SrTiO₃, which is about 3% of a permittivity of 100, and 30% of one of 1,000. Equivalent axes can differ by as much. Four cases were repeated whole on finer meshes, which moved their gaps by under 1%.", "In the first 63 repeats in Quantum ESPRESSO, with other potentials, PBEsol's 1/ε differed by a median 3%. Soft crystals differed more: KTaO₃'s permittivity was about 330 here and 2,500 there, and BaO's 109 and 75.", "The learned potential slightly favours polar forms. Of the first 135 cells that were searched again from another seed, two ended lower, by 1 and 4 meV per formula unit. "], "doubts": ["Some of these results are doubtful; see the notes after them."], "static_permittivity_normal_to_the_film": {"r²SCAN+rVV10": 321, "PBEsol": 441, "LDA": 304}, "static_permittivity_along_a_b_c": {"r²SCAN+rVV10": [230, 230, 416], "PBEsol": [219, 219, 700], "LDA": [229, 229, 387]}, "mean_static_permittivity": {"r²SCAN+rVV10": 292, "PBEsol": 378, "LDA": 281}, "principal_static_permittivities": {"r²SCAN+rVV10": [169, 279, 427], "PBEsol": [205, 229, 700], "LDA": [141, 289, 414]}, "optical_permittivity_along_a_b_c": {"PBEsol on the r²SCAN+rVV10 structure": [7.39, 7.39, 8.8], "PBEsol": [7.27, 7.27, 8.74], "LDA": [7.48, 7.48, 8.86]}, "normal to the film": {"static_permittivity's_numerical_range": {"r²SCAN+rVV10": [298, 347], "PBEsol": [389, 510], "LDA": [284, 326]}, "permittivity_between_fields_of_±1_MV_per_cm": {"r²SCAN+rVV10": 266, "PBEsol": 342, "LDA": 230}, "polarisation_gained_in_each_field_uC_per_cm2": {"r²SCAN+rVV10": [23.49, 23.49], "PBEsol": [30.2, 30.2], "LDA": [20.27, 20.27]}, "energy_stored_in_each_field_J_per_cm3": {"r²SCAN+rVV10": [9.89, 9.89], "PBEsol": [11.77, 11.77], "LDA": [8.92, 8.92]}}, "soft_mode_along_a_b_c_per_cm": {"r²SCAN+rVV10": [110, 110, 77], "PBEsol": [86, 86, 65], "LDA": [104, 104, 81]}, "its_share_of_the_ions'_permittivity": {"r²SCAN+rVV10": [0.44, 0.44, 0.33], "PBEsol": [0.19, 0.19, 0.56], "LDA": [0.58, 0.58, 0.37]}, "the_cell's_lowest_and_highest_optical_vibration_per_cm": {"PBEsol": [16, 799]}, "gap_eV": {"r²SCAN+rVV10": 2.21, "PBEsol": 1.87, "LDA": 1.83, "HSE06": 3.41, "dielectric-dependent hybrid": 3.01}, "dielectric-dependent_hybrid's_share_of_exact_exchange": 0.127, "space_group": {"r²SCAN+rVV10": "C2/m", "PBEsol": "C2/m", "LDA": "C2/m"}, "a_b_c_A": {"r²SCAN+rVV10": [4.573, 4.573, 2.959], "PBEsol": [4.583, 4.583, 2.947], "LDA": [4.54, 4.54, 2.929]}, "angles_deg": {"r²SCAN+rVV10": [90.2, 90.2, 89.6], "PBEsol": [90.2, 90.2, 89.5], "LDA": [90.3, 90.3, 89.6]}, "volume_per_formula_unit_A3": {"r²SCAN+rVV10": 30.95, "PBEsol": 30.95, "LDA": 30.17}, "mean_polar_shift_of_Ti_along_a_b_c_A": {"r²SCAN+rVV10": [0.0, 0.0, 0.0], "PBEsol": [0.0, 0.0, 0.0], "LDA": [0.0, 0.0, 0.0]}, "saddles_that_it_left": {"PBEsol": ["Cm, with a vibration of 46i per cm, for a gain of 0.51 meV per formula unit"]}, "as_a_film": {"normal_along_a_b_c": [0.48, 0.48, 0.74], "electrode's_a_c_A": {"r²SCAN+rVV10": [4.474, 3.161], "PBEsol": [4.472, 3.154], "LDA": [4.44, 3.14]}, "strain_of_a_c_that_sets_the_plane_percent": {"r²SCAN+rVV10": [-0.6, 1.78], "PBEsol": [-0.66, 1.83], "LDA": [-0.61, 1.89]}, "mean_stress_in_the_plane_GPa": {"r²SCAN+rVV10": -0.5, "PBEsol": -0.5, "LDA": -0.4}, "energy_over_the_stress-free_cell_meV_per_formula_unit": {"r²SCAN+rVV10": 2.2, "PBEsol": 1.8, "LDA": 2.2}}, "what_explains_them_in_r²SCAN+rVV10": {"by_element": {"Ti": {"mean_bond_A": 1.953, "shortest_bond_A": 1.914, "coordination": 6.0, "largest_shift_A": 0.06, "mean_PBEsol_born_charge_along_a_b_c_e": [6.28, 6.28, 7.61]}, "O": {"largest_shift_A": 0.01, "mean_PBEsol_born_charge_along_a_b_c_e": [-3.14, -3.14, -3.81]}}, "framework's_bonds": {"ideal": 48, "lost": 0, "new": 0}, "valence_edge": {"over_the_mean_potential_at_the_oxygen_cores_eV": 122.79, "elements'_shares": {"O": 0.97}}, "conduction_edge": {"over_the_mean_potential_at_the_oxygen_cores_eV": 125.01, "elements'_shares": {"Ti": 0.97}}}, "changes": {"from": "rutile TiO₂, as a (111) film at 0% biaxial strain", "1000 over the static permittivity normal to the film": {"r²SCAN+rVV10": 0.3, "PBEsol": 0.6, "LDA": -0.4, "methods_agree_on_the_sign": "no"}, "1000 over the mean static permittivity": {"r²SCAN+rVV10": 0.3, "PBEsol": 0.5, "LDA": -0.5, "methods_agree_on_the_sign": "no"}, "the permittivity between fields of ±1 MV/cm normal to the film": {"r²SCAN+rVV10": 12.0, "PBEsol": 7.0, "LDA": 10.0, "methods_agree_on_the_sign": "yes"}, "the gap, in eV": {"r²SCAN+rVV10": 0.0, "PBEsol": 0.0, "LDA": -0.01, "HSE06": 0.01, "dielectric-dependent hybrid": 0.01, "methods_agree_on_the_sign": "too close to tell"}}, "wholly_in_r²SCAN+rVV10": {"method": "The same structure and force constants, with r²SCAN+rVV10's own optical permittivity and Born charges, from finite fields on a k-mesh of their own. In tests in PBEsol, such meshes made the optical permittivity 2 to 3% too low.", "static_permittivity_along_a_b_c": [218, 218, 392], "optical_permittivity_along_a_b_c": [6.35, 6.35, 7.6]}, "r²SCAN+rVV10_structure": {"cell_A": [[4.59, 4.59, -0.088], [4.556, -4.556, 0.0], [-4.607, -0.051, -5.875]], "fractional_positions": {"Ti": "0.3660 0.8750 0.7499; 0.1250 0.6250 0.2500; 0.8840 0.3750 0.7501; 0.2563 0.2500 0.5000; 0.6250 0.1250 0.2500; 0.9937 0.0000 0.0000; 0.7437 0.7500 0.5000; 0.5063 0.5000 0.0000", "O": "0.3751 0.1794 0.7500; 0.3751 0.5706 0.7500; 0.0540 0.7501 0.5002; 0.4450 0.7498 0.4996; 0.1250 0.3206 0.2500; 0.1250 0.9294 0.2500; 0.1960 0.4999 0.9998; 0.8749 0.0706 0.7500; 0.8749 0.6794 0.7500; 0.5550 0.2503 0.5006; 0.9457 0.2495 0.4991; 0.6250 0.4294 0.2500; 0.3043 0.0005 0.0009; 0.6950 0.9997 0.9994; 0.6250 0.8206 0.2500; 0.8050 0.5002 0.0004"}}, "notes_on_the_results": {"doubts": ["In r²SCAN+rVV10 and PBEsol a vibration is so flat that the space group, and the directions of any tilts or polarisation, aren't settled."]}, "run_times": ["a search with the learned potential PET-MAD, 3 runs (12 to 24 atoms): 35 to 77 s each on 16 vCPUs (AMD EPYC, Intel Xeon).", "PBEsol relaxation in VASP, 8 runs (12 to 24 atoms): 243 to 1,349 s each on 16 vCPUs (AMD EPYC, Intel Xeon).", "PBEsol forces on displaced atoms in VASP, 15 runs (24 atoms): 512 to 997 s each on 16 vCPUs (AMD EPYC, Intel Xeon).", "r²SCAN+rVV10 relaxation in VASP, 4 runs (12 to 24 atoms): 922 to 1,492 s each on 16 vCPUs (AMD EPYC).", "PBEsol permittivity and Born charges by perturbation theory in VASP, 3 runs (24 atoms): 1,017 to 1,864 s each on 16 vCPUs (AMD EPYC, Intel Xeon).", "r²SCAN+rVV10 forces on displaced atoms in VASP, 8 runs (24 atoms): 664 to 1,297 s each on 16 vCPUs (AMD EPYC, Intel Xeon).", "r²SCAN+rVV10 relaxation under constant forces in VASP, 3 runs (24 atoms): 825 to 1,497 s each on 16 vCPUs (AMD EPYC, Intel Xeon).", "r²SCAN+rVV10 levels on a fine mesh in VASP (24 atoms): 748 s on 16 vCPUs (Intel Xeon).", "PBEsol relaxation under constant forces in VASP (24 atoms): 924 s on 16 vCPUs (AMD EPYC).", "PBEsol levels on a fine mesh in VASP, 3 runs (24 atoms): 156 to 295 s each on 16 vCPUs (AMD EPYC, Intel Xeon).", "LDA relaxation in VASP, 3 runs (12 to 24 atoms): 499 to 877 s each on 16 vCPUs (AMD EPYC).", "LDA forces on displaced atoms in VASP, 2 runs (24 atoms): 286 to 666 s each on 16 vCPUs (AMD EPYC, Intel Xeon).", "LDA permittivity and Born charges by perturbation theory in VASP (24 atoms): 662 s on 16 vCPUs (Intel Xeon).", "LDA relaxation under constant forces in VASP (24 atoms): 451 s on 16 vCPUs (AMD EPYC).", "LDA levels on a fine mesh in VASP (24 atoms): 321 s on 16 vCPUs (AMD EPYC).", "HSE06 single point in VASP, 2 runs (24 atoms): 612 to 667 s each on 32 vCPUs (AMD EPYC).", "dielectric-dependent hybrid single point in VASP (24 atoms): 520 s on 32 vCPUs (AMD EPYC).", "r²SCAN+rVV10 permittivity and Born charges in finite fields in VASP (24 atoms): 1,102 s on 32 vCPUs (AMD EPYC)."]}